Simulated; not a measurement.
{"formula": "Bi2OSF2", "space_group": "Pmc2_1", "property": "orbital make-up of the electronic states", "method": {"name": "r²SCAN+rVV10, with Löwdin's projections of the states", "program": "our DFT code", "known_error": "In our tests on 61 crystals, our DFT code and VASP agreed within 0.05 eV on a centre and 1 point on a share nine times in ten, but another choice of orbitals often changes a share by 10 to 60% of itself, and typically moves a centre by 0.1 eV, or by 0.3 for an early metal's d and 0.7 for a metal's p."}, "notes": ["Our DFT code projects the states on free atoms' orbitals, made orthogonal by Löwdin's method, and our own script averages over energy, so counts and shares are approximate.", "A shell's centre is the mean energy of the middle 80% of its filled states, over all its element's atoms, and its marks are the means around their 10% and 90% points. Its count includes its share of the bonds, so a formally empty shell has one too.", "What a shell has below the lowest energy that is counted, as in the 2s bands of N, O and F, is left out, so its count can be short.", "Energies are from the valence-band top, and states are counted down to −12 eV, or −17 for Bi 6s. A shell may have gaps between its marks, so its centre is a mean and needn't be a level. Weight in a distant band can pull a mark far out, and the centre too.", "The shares of the highest filled and the lowest empty state are means over any states that are degenerate with them. Those within 0.3 eV can differ, since a flatter band nearby can outweigh that state.", "The rest of the states lies in shells that aren't named, such as most elements' outer s, or in no orbital, as between the atoms.", "These states are calculated without spin–orbit coupling, which would split Bi 6p.", "The remaining notes are on the crystal's structure and ground state.", "Without spin–orbit coupling, the gap in r²SCAN+rVV10 of a compound of Pb, Bi or Po can be far wider than the real one, as it is in PbTe and Bi₂Te₃.", "With spin–orbit coupling a gap in r²SCAN+rVV10 is usually too narrow, so it needn't be nearer the real one than the gap without."], "values": {"filled_shells": {"Bi 6s": {"electrons_per_atom": 1.8, "centre_eV": -8.52, "lower_mark_eV": -11.2, "upper_mark_eV": -1.4}, "Bi 6p": {"electrons_per_atom": 1.4, "centre_eV": -3.41, "lower_mark_eV": -5.3, "upper_mark_eV": -0.9}, "O 2p": {"electrons_per_atom": 5.0, "centre_eV": -2.27, "lower_mark_eV": -5.5, "upper_mark_eV": -0.7}, "S 3p": {"electrons_per_atom": 4.6, "centre_eV": -1.8, "lower_mark_eV": -5.3, "upper_mark_eV": -0.5}, "F 2p": {"electrons_per_atom": 5.6, "centre_eV": -3.61, "lower_mark_eV": -5.2, "upper_mark_eV": -1.8}}, "shares_within_0.3_eV_of_the_valence_band_top_percent": {"S 3p": 49, "O 2p": 24, "Bi 6s": 12, "Bi 6p": 9, "F 2p": 4, "the rest": 2}, "shares_within_0.3_eV_of_the_conduction_band_bottom_percent": {"Bi 6p": 68, "S 3p": 11, "F 2p": 4, "Bi 6s": 3, "O 2p": 2, "the rest": 13}, "shares_of_the_highest_filled_state_percent": {"S 3p": 48, "O 2p": 24, "Bi 6s": 14, "Bi 6p": 8, "F 2p": 4, "the rest": 2}, "shares_of_the_lowest_empty_state_percent": {"Bi 6p": 68, "S 3p": 13, "Bi 6s": 5, "F 2p": 3, "O 2p": 1, "the rest": 12}}, "structure": {"cell": {"a": 3.779, "b": 7.599, "c": 7.126}, "sites": [["Bi", "2a", 0, 0.1112, 0], ["Bi", "2b", 0.5, 0.3586, 0.3828], ["O", "2a", 0, 0.2002, 0.2902], ["S", "2b", 0.5, 0.1066, 0.6351], ["F", "2a", 0, 0.4381, 0.5828], ["F", "2b", 0.5, 0.3099, 0.0311]], "relaxed_in": "r²SCAN+rVV10", "starting_structure": "a calculated one from the Alexandria database"}, "ground_state": {"method": "r²SCAN+rVV10", "program": "our DFT code", "energy_above_hull_meV_per_atom": 64, "magnetic_order": "none"}, "run_times": {"this_property": ["Our DFT code, r²SCAN+rVV10 single point with density of states (12 atoms, 112 k-points, 960-point k-mesh for the density of states): 37 s on 16 vCPUs (AMD EPYC)."]}}